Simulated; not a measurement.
{"formula": "SrRuPdAs2", "space_group": "I-4m2", "property": "optical response and colour of a metal", "method": {"name": "r²SCAN", "program": "dft", "known_error": "In our tests on 21 metals, its reflectance near 633 nm missed the measured one by 4 percentage points in the median, but by 19 to 28 in copper, TiN and AuAl₂, and in an earlier test by 38 in VN."}, "notes": ["The spectrum is that of independent particles, without local fields or spin–orbit coupling. The free electrons' damping isn't calculated, but taken as 0.1 eV. The transitions between bands are smeared by 0.1 eV, and their lifetimes, which would smooth peaks and dips, are left out.", "A reflectance is a flat surface's at normal incidence, and the colour is that of its mirror reflection in daylight. They and ε are means over polarisations. The film is free-standing and has that mean ε, and the sunlight is AM1.5G. The sphere is far smaller than the wavelength, and a value for a range is a mean over photon energy. The dip is the lowest clear local minimum from 390 to 750 nm, and its place is only rough.", "These are the figures of the magnetic order that is given, and can change much with that order. The plasma energy and colour can be far off if the moments are false.", "The lowest plasmon is taken as the first energy at which ε₁ rises through zero with an ε₂ under 2, or under 5 if that zero is sharp. The strongest peak of energy loss can lie far higher. Over 8 eV ε₁ often grazes zero, so the plasmon can be many eV wide, and another zero could have counted. Its energy hasn't been tested against measurement."], "caution": "The crystal's structure or ground state is in some doubt; see the notes after the results.", "values": {"unscreened_plasma_energy_of_free_electrons_eV": 3.76, "least_unscreened_plasma_energy_over_polarisations_eV": 3.42, "polarisation_of_plasmon_and_onset": "across c", "lowest_plasmon_eV": 15.25, "interband_onset_eV": null, "reflectance_percent": {"450 nm": 35, "550 nm": 42, "633 nm": 45, "650 nm": 46}, "permittivity_at_633_nm": {"ε1": 0.73, "ε2": 13}, "dip_in_reflectance": {"wavelength_nm": 420, "reflectance_percent": 34}, "interband_ε2": {"0.5 eV": 47, "0.75 eV": 25, "1 eV": 19, "1.25 eV": 14, "1.5 eV": 13, "2 eV": 12, "3 eV": 8.2, "5 eV": 6.3}, "colour_CIELAB": {"L*": 71, "a*": -3, "b*": 7, "C*": 8}, "sunlight_absorbed_by_an_opaque_piece_percent": 50, "daylight_through_a_10_nm_film_percent": 36, "width_of_hyperbolic_range_eV": 0.0, "absorption_of_a_small_sphere_in_water_um2_per_um3": {"400 to 700 nm": 20, "700 to 1350 nm": 9.1}, "mean_interband_ε2_from_800_to_2500_nm": 21}, "structure": {"cell": {"a": 4.067, "c": 12.284}, "sites": [["Sr", "2a", 0, 0, 0], ["Ru", "2c", 0, 0.5, 0.25], ["Pd", "2d", 0, 0.5, 0.75], ["As", "4e", 0, 0, 0.364]], "relaxed_in": "r²SCAN", "starting_structure": "a calculated one from the Alexandria database"}, "ground_state": {"method": "r²SCAN", "program": "dft", "energy_above_hull_meV_per_atom": 99, "magnetic_order": "ferromagnetic", "kind_of_order_is_decided_in_this_method": false}, "notes_on_the_results": {"notes": ["The free electrons' plasma energy is 3.76 eV (3.9 across c and 3.4 along c). The plasmon is given for light polarised across c, where the crystal conducts best. That polarisation's ε₁ first rises through zero at 1.33 eV, but with an ε₂ of 15 that is too damped to count as a plasmon. The lowest zero that is sharp, or has little loss, is the plasmon at 15.25 eV. By axis, the lowest plasmons are: none under 8 eV (a zero at 1.33 eV is too damped) across c and 7.06 eV (a zero at 1.96 eV is too damped) along c.", "For light polarised across c, the ε₂ of the transitions between bands is already over 1 at 0.3 eV, the lowest energy that is looked at, so no onset is given. A clear window, in which it stays under 1 just above the plasmon, is looked for only where the plasmon lies under 5 eV.", "At 633 nm, by axis, ε is 1.1 + 16i across c and 0.00 + 7.3i along c. Depending on the polarisation, it reflects 49% across c and 37% along c, a contrast of 12 points.", "The absorption of a small sphere of it in water has no strong, clear peak between 0.5 and 5 eV, but rises to 58 μm² per μm³ by 5 eV. The sphere's plasmon needs ε₁ near −3.5 and a small ε₂.", "From 5.66 eV to 7.05 eV, ε₁ is negative for one polarisation and positive for another, and that is the widest of several such stretches. But to count as hyperbolic it has to be larger in size than ε₂ in both, and no such range is 0.05 eV wide. Within that stretch it comes nearest at 6.59 eV, where ε is 1.0 + 3.9i across c and −1.2 + 4.6i along c.", "The remaining notes are on the crystal's structure and ground state.", "The magnetic order is undecided, since the lowest states are too close to rank with confidence. DFT often gives a metal weak moments that the real one lacks, so this one's may not be real."]}, "run_times": {"this_property": ["r²SCAN single point with independent-particle optics (5 atoms, 864 k-points, 83 bands, k·p interpolation between the k-points, spin-polarised): 3.3 min on 4 vCPUs (Intel Xeon)."]}}